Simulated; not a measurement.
{"formula": "Mg2CuAu4In", "space_group": "R-3m", "property": "relaxed structure and formation energy", "method": {"name": "r²SCAN", "program": "dft", "known_error": "On alloys and other crystals with few anions or none in our tests, it missed measured formation enthalpies by 0.05 eV per atom and volumes by 1.5% on average. Its competing phases and elements may have used any of our builds. Put on one zero, their energies agreed within 0.13 meV per atom in nine of ten, but about one magnetic run in fifty ended in another state."}, "notes": ["A learned potential took the relaxation's first steps, and DFT finished it. No distortion of lower symmetry was looked for, except any that an order of spins or orbitals brings, so the crystal may be unstable against one.", "The values with spin–orbit coupling rest on a further run, with no atom moved. All the others leave it out.", "The hull is built from a list of measured and predicted phases of these elements, in the same method. Most of those were relaxed by a learned potential and then loosely by DFT, which in a few left the potential's cell as it was.", "In our tests the cohesive energies of 22 transition metals missed by 0.4 eV per atom on average, and a compound carries its elements' errors in proportion.", "The states at the Fermi level are averaged over about 0.1 eV.", "A label such as Au1 counts that element's sites, in the structure's order.", "The formation energy is relative to hcp Mg, fcc Cu, fcc Au and tetragonal In.", "Our list of phases has no other structure of this formula, so none was compared."], "values": {"formation_energy_eV_per_atom": -0.372, "energy_above_hull_meV_per_atom": 32, "cohesive_energy_eV_per_atom": 3.3, "band_gap_eV": 0.0, "states_at_fermi_level_per_eV_per_atom": 0.25, "unenhanced_sommerfeld_coefficient_mJ_per_K2_per_mol_of_atoms": 0.6, "density_g_per_cm3": 12.24, "volume_Å3_per_atom": 17.21, "magnetic_order": "none", "formation_energy_with_spin_orbit_eV_per_atom": -0.377, "band_gap_with_spin_orbit_eV": 0.0, "states_at_fermi_level_with_spin_orbit_per_eV_per_atom": 0.26, "dimensions_of_bonding": 3, "is_polar": false, "nearest_neighbours_Å": {"Cu–Au": 2.68, "Mg–Au": 2.69, "Au–In": 2.87}, "neighbours": {"Mg": "8 Au at 2.69 to 3.05 Å, 3 Cu at 3.22 Å and 3 In at 3.28 Å", "Cu": "8 Au (2 at 2.68 and 6 at 2.78 Å) and 6 Mg at 3.22 Å", "Au1": "1 Cu at 2.68 Å, 4 Mg (3 at 2.78 and 1 at 3.05 Å), 3 In at 2.87 Å and 3 Au at 3.22 Å", "Au2": "4 Mg (1 at 2.69 and 3 at 2.82 Å), 3 Cu at 2.78 Å, 1 In at 2.94 Å and 6 Au (3 at 3.14 and 3 at 3.22 Å)", "In": "8 Au (6 at 2.87 and 2 at 2.94 Å) and 6 Mg at 3.28 Å"}, "lowest_mixture_of_other_formulas": [{"formula": "Mg2Au3", "space_group": "I4/mmm", "share_of_atoms": 0.521, "formation_energy_eV_per_atom": -0.533, "structure_is_from": "Alexandria"}, {"formula": "AuIn2", "space_group": "Fm-3m", "share_of_atoms": 0.188, "formation_energy_eV_per_atom": -0.312, "structure_is_from": "the Materials Project"}, {"formula": "MgAu3", "space_group": "Cmcm", "share_of_atoms": 0.167, "formation_energy_eV_per_atom": -0.408, "structure_is_from": "the Materials Project"}, {"formula": "Cu", "share_of_atoms": 0.125}], "energy_above_that_mixture_meV_per_atom": 32}, "structure": {"cell": {"a": 4.58, "c": 22.745}, "sites": [["Mg", "6c", 0, 0, 0.2523], ["Cu", "3a", 0, 0, 0], ["Au", "6c", 0, 0, 0.118], ["Au", "6c", 0, 0, 0.3707], ["In", "3b", 0, 0, 0.5]], "relaxed_in": "r²SCAN", "before_relaxation": {"source": "a calculated one from the Alexandria database", "space_group": "R-3m", "cell": {"a": 4.623, "c": 23.214}, "sites": [["Mg", "6c", 0, 0, 0.2531], ["Cu", "3a", 0, 0, 0], ["Au", "6c", 0, 0, 0.117], ["Au", "6c", 0, 0, 0.3712], ["In", "3b", 0, 0, 0.5]]}}, "notes_on_the_results": {"notes": ["No lower state came from starting with parallel spins."]}, "run_times": {"relaxation_and_ground_state": ["The learned potential PET-MAD, first guess at the structure, which DFT may not use (8 atoms): 15 s on 4 vCPUs (AMD EPYC).", "r²SCAN single point, 5 runs (8 atoms): from 7 s (64 k-points, spin-polarised) to 19 s (864 k-points) on 4 vCPUs (AMD EPYC), summing to 61 s.", "r²SCAN relaxation (8 atoms, 256 k-points, 5 steps): 16 s on 4 vCPUs (AMD EPYC).", "r²SCAN single point with band energies (8 atoms, 392 k-points, bands at 154 k-points): 23 s on 4 vCPUs (AMD EPYC).", "r²SCAN single point with density of states (8 atoms, 196 k-points, 1,568-point k-mesh for the density of states): 21 s on 4 vCPUs (AMD EPYC).", "r²SCAN+SOC single point with density of states (8 atoms, 196 k-points, 1,568-point k-mesh for the density of states): 23 s on 16 vCPUs (AMD EPYC).", "Together these used 15 vCPU-minutes."]}}